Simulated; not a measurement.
{"formula": "Ba3ThSe5S2", "space_group": "Imm2", "property": "point defect", "of": {"defect": "F on S's site"}, "method": {"name": "HSE06 supercell at one k-point, with the atoms held where r²SCAN+rVV10 left them after a search in PBEsol, and corrected for its size", "program": "VASP 6.6.1, with our DFT code for the band gap and the permittivities, and pydefect 0.10.1 for the correction", "known_error": "Twenty donors' levels were 0.13 eV from measured ones on average, but the eight deeper than 0.1 eV were 0.3 off and the worst 1.2; it binds localised holes less deeply than our study in r²SCAN, by up to 2 eV in the widest gaps."}, "notes": ["Charges from +1 to −1 were calculated, in a supercell of 55 atoms whose images lie 11.7 Å apart. There, at one mean-value k-point, away from Γ, VASP relaxed eleven defect structures with PBEsol, and then, with r²SCAN+rVV10, the best at each charge that the defect held. A relaxation stops, often at its first step in the second functional, once it is predicted to gain under 4 meV more in the first or 8 meV in the second, and that gain is counted. One that runs out of steps may have up to 50 meV left. The size correction (after Kumagai and Oba) uses a static permittivity of 10.3 to 13.3 by axis.", "Only the nearest neighbours are listed, so longer bonds may be left out.", "The remaining notes are on the crystal's structure and ground state.", "The gap in r²SCAN+rVV10 is typically 20 to 30% too narrow, by our tests."], "caution": "Some of these results are doubtful; see the notes after them.", "values": {"host_band_gap_eV": 2.48, "stable_charges": [1, -1], "transition_levels": [{"charges": "+1/-1", "above_valence_band_eV": 0.92, "below_conduction_band_eV": 1.57}]}, "structure": {"cell": {"a": 5.818, "b": 12.45, "c": 9.342}, "sites": [["Ba", "2a", 0, 0, 0], ["Ba", "4d", 0, 0.2625, 0.2986], ["Th", "2b", 0, 0.5, 0.92], ["Se", "2a", 0, 0, 0.3603], ["Se", "4d", 0, 0.2652, 0.9537], ["Se", "4d", 0, 0.4046, 0.6177], ["S", "4c", 0.3196, 0, 0.7088]], "relaxed_in": "r²SCAN+rVV10", "starting_structure": "a calculated one, made by putting other elements into a structure from the Materials Project or the Crystallography Open Database and relaxing it with the learned potential PET-OMat"}, "ground_state": {"method": "r²SCAN+rVV10", "program": "our DFT code", "energy_above_hull_meV_per_atom": 33, "magnetic_order": "none"}, "notes_on_the_results": {"notes": ["VASP then ran HSE06 on four of the defect's structures and on the perfect cell, with the atoms held. Those are the states that were stable in r²SCAN or might become so, and the hybrid hasn't tested any other charge. The valence-band top is the perfect cell's highest level, moved by r²SCAN's step from its k-point to the true top, and the gap of 2.5 eV is HSE06's by our DFT code. These values leave out spin–orbit coupling, which narrows the ground state's gap by 0.05 eV.", "As the Fermi level rises through the gap, the defect's charge goes from +1 to −1. (+1/−1) lies 0.92 eV above the valence-band top and 1.57 eV below the conduction-band bottom. It takes more than one electron at once (negative U), and there the charge 0 lies 0.29 eV higher.", "Counting from the valence-band top, the study from r²SCAN+rVV10's energies, in the same gap, has (+1/0) at 0.76 eV; (0/−1) at 0.77 eV. That study's energy at a charge of 0 isn't plain r²SCAN's, whose self-interaction tends to spread a carrier. The trapped hole's energy is taken from its orbital, as calculated in the same structure without that carrier.", "At a charge of +1, it has 1 Th at 2.25 Å, where S had 1 S at 2.10 Å (of which 1 S is now 2.99 Å away), and lies 0.4 Å off the site, and one S atom has moved 1.1 Å away from the defect's site. At a charge of −1, it has 1 Th at 2.22 Å, where S had 1 S at 2.10 Å (of which 1 S is now 2.94 Å away), and lies 0.7 Å off the site.", "With self-interaction taken out, the study in r²SCAN traps a hole 0.77 eV from the valence-band top, at a charge of 0. Methods can differ by half an eV or more on such a carrier, even on one structure.", "HSE06 often makes so wide a gap too narrow, by a few tenths of an eV or, in the widest, by over 2 eV, so levels may lie further from one edge or both than is given, and one just inside the true gap may be missed."]}, "run_times": {"this_property": ["Our DFT code, r²SCAN single point, 2 runs (11 atoms): 14 s (32 k-points) and 29 s (135 k-points) on 4 vCPUs (Intel Xeon).", "Our DFT code, r²SCAN single point with band energies, 4 runs (11 atoms): from 14 s (32 k-points, bands at 17 k-points) to 38 s (32 k-points, bands at 57 k-points) on 4 vCPUs, summing to 93 s.", "Our DFT code, HSE06 single point with band energies (11 atoms, 32 k-points, bands at 2 k-points): 1.9 min on 16 vCPUs (Intel Xeon).", "Our DFT code, r²SCAN DFPT Γ-point phonons, permittivity and Born charges with their ground state (11 atoms, 45 k-points, further k-points of its own for the field's response): 35 s on 16 vCPUs (AMD EPYC).", "pydefect, finite-size charge corrections, 26 runs: 1 to 2 s each on 4 vCPUs, summing to 51 s.", "Its runs, timed or not, include those on the perfect crystal, and the semilocal search for the defect's structures."]}}